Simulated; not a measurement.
{"title": "H₂O breaking the last Si–O back bond of (*O)SiF₃, on α-cristobalite SiO₂(101) with 4.9 single silanols per nm² (after 2 HF)", "sort": "cleavage of the last back bond", "process": "chemical etching, by neutral molecules or atoms in a vacuum, with no ions, light or solvent", "equation": "(*O)SiF₃ + H₂O(g) → *OH + SiF₃(OH)(g)", "notation": "A star marks an atom that is bound to the rest of the solid, a dot a dangling bond, and (g) one molecule or atom in the gas.", "surface": "α-cristobalite SiO₂(101) with 4.9 single silanols per nm². On the reacting Si atom, F took the place of OH. The surface had already been through (*O)₃SiF + HF(g) → (*O)₂SiF₂ + *OH. Then came (*O)₂SiF₂ + HF(g) → (*O)SiF₃ + *OH. Each earlier step gave the lowest such product that a search found, whatever its barrier.", "molecules": ["H₂O, water"], "series": [{"series": "A molecule breaks one of a surface atom's bonds (the proton's relay: none; the surface: α-cristobalite SiO₂(101) with 4.9 single silanols per nm²; the site: 1; the bond: to *O (a back bond); the atom's end groups: F₃; the atom's bonds to the solid: 1; the earlier steps: 2 × HF)", "what_changes": "the etchant", "here": "H₂O"}, {"series": "A molecule breaks one of a surface atom's bonds (the etchant: H₂O; the surface: α-cristobalite SiO₂(101) with 4.9 single silanols per nm²; the site: 1; the bond: to *O (a back bond); the atom's end groups: F₃; the atom's bonds to the solid: 1; the earlier steps: 2 × HF)", "what_changes": "the proton's relay", "here": "none"}, {"series": "A molecule breaks one of a surface atom's bonds (the etchant: H₂O; the proton's relay: none; the surface: α-cristobalite SiO₂(101) with 4.9 single silanols per nm²; the site: 1; the bond: to *O (a back bond); the atom's end groups: F₃; the atom's bonds to the solid: 1; the earlier steps: 2 × HF)", "what_changes": "the reacting element", "here": "Si"}, {"series": "A molecule breaks one of a surface atom's bonds (the etchant: H₂O; the proton's relay: none; the atom's end groups: F₃; the atom's bonds to the solid: 1; the earlier steps: 2 × HF; the kind of bond: one to the solid)", "what_changes": "the surface and its site", "here": "α-cristobalite SiO₂(101) with 4.9 single silanols per nm²; site 1; (*O)SiF₃; bond to *O (a back bond)"}, {"series": "A molecule breaks one of a surface atom's bonds (the etchant: H₂O; the proton's relay: none; the surface: α-cristobalite SiO₂(101) with 4.9 single silanols per nm²; the site: 1; the atom's end groups at first: F; the kind of bond: one to the solid; the earlier steps' gas: HF)", "what_changes": "the number of earlier steps on that atom", "here": "2, (*O)SiF₃, bond to *O (a back bond)"}], "method": {"slab": "The slab was cut from the bulk crystal, with two sheets of tetrahedra. Its lowest layers are held at the bulk's places, and their cut bonds are capped with H. Its top was annealed with the learned potential PET-MAD-S 1.6, and r²SCAN+rVV10 then chose among several forms. For this record DFT relaxed all but the 40 held atoms of the slab's 115 (Si₃₂H₁₇O₆₃F₃), in a periodic cell of 12.86 by 12.86 Å at 99° (1.63 nm²) that is 25 Å high.", "dft": "Plane-wave PAW DFT, with a cutoff of 570 eV (around which the plane waves fade out), the Γ point alone, Gaussian smearing of 0.01 eV and a dipole correction. Each gas is one molecule in a box, at the same cutoff. Structures were converged on r²SCAN+rVV10's own forces, to 0.03 eV/Å unless a doubt says otherwise, by our optimiser, in which a learned potential only chooses the next point. Each energy is then a single point with a search for lower electronic states, magnetic ones included. The values in HSE06-D3(BJ), rev-vdW-DF2, RPBE and ωB97M-V are such single points on r²SCAN+rVV10's structures, and not those methods' own minima or saddles. RPBE has no dispersion term, so can put a state that dispersion binds, as it does a large adsorbed molecule, far too high.", "search": "Paths were searched with the potential PET-MAD (PET-MAD-S 1.6, learned from r²SCAN without spin), with D3(BJ) added. From 1 choice of reacting atoms it relaxed 178 poses with the bonds half made, tried to climb from 26 of them to saddles, and drove the bonds from 16 other starts, and found 38 paths, repeats included. 7 of the lowest paths were then tried in DFT. The record gives one that runs downhill from the gas if there is one, and otherwise the lowest, preferring those without side reactions. Each saddle has a negative curvature in DFT, and was followed down on both sides. A lower path, or another reaction altogether, may exist. Any barrier between the gas and the path's start wasn't searched for in DFT. Beside those counts, a second search from 40 new starts, with another learned potential, offered DFT one further path. The path that is given came from it. The lowest product was also sought by a second search, from new starts.", "clusters": "A value “on a cluster” is the slab's in ωB97M-V, plus the named method's less ωB97M-V's on H5F3O2Si2, which is cut from each structure around the reacting atoms, with H on its 3 cut bonds. A gas is its own cluster. Those runs are the DFT code's, all-electron and scalar-relativistic, with the functionals in x2c-TZVPPall with added diffuse functions, and with no counterpoise correction. CCSD(T) is on restricted Hartree–Fock orbitals, with a frozen core and frozen natural orbitals, in x2c-TZVPPall, and MP2 adds the step to x2c-QZVPPall with diffuse functions, without extrapolating. Whatever the cluster leaves out, such as most of a molecule's binding by dispersion, stays the hybrid's. As a test of the cut, the change from r²SCAN+rVV10 to ωB97M-V in the barrier differs by 0.07 eV between cluster and slab, or 5% of that value.", "zero_point_terms": "They are harmonic, from the vibrations of 9 atoms at and around the reacting bonds, with all the others held.", "warnings": "The optimiser's points go through the program's interface for dynamics, which can warn of a trajectory's energy whenever the search jumps to an unrelated structure. A real change of electronic state at a given structure shows against its single point, and is then listed as a doubt."}, "known_errors": ["Where 17 saddles from the same search were set against experiments, mostly for small molecules on silicon and metals, r²SCAN+rVV10's energy from the gas was off by 0.38 eV on average (70% of their mean size), and too low in 16. Against seven measured activation energies of eliminations from silanes, halodisilanes and germanes in the gas, r²SCAN+rVV10 with zero-point terms was off by 0.18 eV on average (8%), and missed our mark on the changes between like reactions (0.28 eV off, or about 100% of their mean size). On those molecules ωB97M-V (7%) and CCSD(T) (5%) met our marks. The highest step of one atom's removal didn't predict the measured activation energies of eight whole etches of Si and SiO₂, and missed our mark. Three of those, all by halogens or their atoms, had a stage for which no path to a stable product was found, and the other five were off by 0.8 eV on average (about 80%).", "In a random 44 steps with a whole barrier, a harder search from another seed moved that by a mean 0.04 eV (3%), and lowered no highest saddle by over 0.05 eV, but in two it found only a barrier 0.3 or 0.5 eV (5 or 48%) higher. Of eight with a partial or stray path, it lowered one by 1.05 eV (75% of those barriers' mean). Of 11 with no barrier, it gave a saddle in one. ", "Energies are electronic ones, extrapolated to no smearing, with no zero-point, thermal or entropy terms and no spin–orbit coupling. They hold for this slab and coverage, and the slab's size wasn't varied for this case.", "A surface that earlier steps prepared may not be in its lowest form. "], "reacting_bonds": {"mechanism_searched": "The reacting Si atom gains OH, and the O atom from which it parts gains H.", "site_and_mechanism": "directly", "bonds_to_form": ["Si81–O116", "O85–H117"], "bonds_to_break": ["O116–H117", "Si81–O85"]}, "outcome": "One saddle was found on the path.", "values": [{"quantity": "barrier", "definition": "The energy of the saddle less that of the adsorbed complex. The path itself starts 0.15 eV above the latter, and no barrier between those two was calculated.", "eV": {"r²SCAN+rVV10": 1.34, "CCSD(T) on a cluster": 1.51, "HSE06-D3(BJ)": 1.36, "rev-vdW-DF2": 1.32, "RPBE": 1.41, "ωB97M-V": 1.41}, "agreement": "The slab's 4 methods with dispersion span 0.09 eV, or 7% of r²SCAN+rVV10's value.", "zero_point_term_to_add_eV": {"r²SCAN+rVV10": -0.13}}, {"quantity": "saddle's energy from the gas", "definition": "The energy of the saddle less that of the reactants apart. It's negative where the saddle lies below the gas's level.", "eV": {"r²SCAN+rVV10": 0.64, "CCSD(T) on a cluster": 0.9, "HSE06-D3(BJ)": 0.74, "rev-vdW-DF2": 0.68, "RPBE": 1.15, "ωB97M-V": 0.78}, "agreement": "The slab's 4 methods with dispersion agree on the sign, and span 0.14 eV, or 22% of r²SCAN+rVV10's value. RPBE, without dispersion, has the same sign as r²SCAN+rVV10.", "zero_point_term_to_add_eV": {"r²SCAN+rVV10": 0.0}}, {"quantity": "reverse barrier", "definition": "The energy of the saddle less that of the path's end.", "eV": {"r²SCAN+rVV10": 0.97, "CCSD(T) on a cluster": 1.12, "HSE06-D3(BJ)": 1.04, "rev-vdW-DF2": 0.99, "RPBE": 1.36, "ωB97M-V": 1.05}, "agreement": "The slab's 4 methods with dispersion span 0.08 eV, or 8% of r²SCAN+rVV10's value.", "zero_point_term_to_add_eV": {"r²SCAN+rVV10": -0.09}}, {"quantity": "adsorption energy", "definition": "The energy of the adsorbed complex less that of the reactants apart. It's negative where the gas binds, before it reacts. Only places near the reacting sites were searched.", "eV": {"r²SCAN+rVV10": -0.7, "CCSD(T) on a cluster": -0.61, "HSE06-D3(BJ)": -0.62, "rev-vdW-DF2": -0.64, "RPBE": -0.26, "ωB97M-V": -0.63}, "agreement": "The slab's 4 methods with dispersion agree on the sign, and span 0.08 eV, or 11% of r²SCAN+rVV10's value. RPBE, without dispersion, has the same sign as r²SCAN+rVV10.", "zero_point_term_to_add_eV": {"r²SCAN+rVV10": 0.12}}, {"quantity": "reaction energy", "definition": "The energy of the products apart less that of the reactants apart. It's negative where the step releases energy. The surface after was relaxed from this path's end, and may not be in its lowest form.", "eV": {"r²SCAN+rVV10": 0.18, "CCSD(T) on a cluster": 0.24, "HSE06-D3(BJ)": 0.23, "rev-vdW-DF2": 0.12, "RPBE": -0.14, "ωB97M-V": 0.21}, "agreement": "The slab's 4 methods with dispersion agree on the sign, and span 0.11 eV, or 61% of r²SCAN+rVV10's value. RPBE, without dispersion, has the opposite sign to r²SCAN+rVV10.", "zero_point_term_to_add_eV": {"r²SCAN+rVV10": 0.05}}, {"quantity": "reaction energy before anything leaves", "definition": "The energy of the path's end less that of the reactants apart.", "eV": {"r²SCAN+rVV10": -0.33, "CCSD(T) on a cluster": -0.22, "HSE06-D3(BJ)": -0.3, "rev-vdW-DF2": -0.32, "RPBE": -0.21, "ωB97M-V": -0.27}, "agreement": "The slab's 4 methods with dispersion agree on the sign, and span 0.06 eV, or 18% of r²SCAN+rVV10's value. RPBE, without dispersion, has the same sign as r²SCAN+rVV10.", "zero_point_term_to_add_eV": {"r²SCAN+rVV10": 0.09}}, {"quantity": "desorption energy of what leaves", "definition": "The energy of the products apart less that of the path's end. It includes the surface's relaxation afterwards, and no barrier to it was searched for.", "eV": {"r²SCAN+rVV10": 0.51, "CCSD(T) on a cluster": 0.45, "HSE06-D3(BJ)": 0.53, "rev-vdW-DF2": 0.43, "RPBE": 0.07, "ωB97M-V": 0.47}, "agreement": "The slab's 4 methods with dispersion agree on the sign, and span 0.10 eV, or 20% of r²SCAN+rVV10's value. RPBE, without dispersion, has the same sign as r²SCAN+rVV10.", "zero_point_term_to_add_eV": {"r²SCAN+rVV10": -0.04}}], "rate_constants": {"about": "log₁₀ of rates in s⁻¹ over one saddle at one site, by harmonic transition-state theory. Each takes its method's energies, and r²SCAN+rVV10's quantum vibrations of the atoms that the zero-point terms cover, with those under 50 cm⁻¹ raised to that. The spread is that of the methods with dispersion. It isn't the whole error, since tunnelling, other paths, anharmonic motion and the other atoms' entropy are left out. None is given where a barrier is too low for the theory, or from a molecule that the method binds by under 3kT. They haven't been checked against measurements, and aren't rates of growth or etching.", "tables": [{"of": "From the gas over the saddle. It's for a free site and an ideal gas at 1 Torr, and holds while adsorbed molecules mostly desorb again. None is given where they would mostly fill the site.", "rates": [{"celsius": 25, "log10_per_second": {"r²SCAN+rVV10": -8.6, "CCSD(T) on a cluster": -13.0, "HSE06-D3(BJ)": -10.4, "rev-vdW-DF2": -9.2, "RPBE": -17.2, "ωB97M-V": -11.0}, "spread_in_decades": 4.4}, {"celsius": 250, "log10_per_second": {"r²SCAN+rVV10": -4.2, "CCSD(T) on a cluster": -6.8, "HSE06-D3(BJ)": -5.2, "rev-vdW-DF2": -4.6, "RPBE": -9.1, "ωB97M-V": -5.6}, "spread_in_decades": 2.6}, {"celsius": 600, "log10_per_second": {"r²SCAN+rVV10": -1.8, "CCSD(T) on a cluster": -3.3, "HSE06-D3(BJ)": -2.4, "rev-vdW-DF2": -2.0, "RPBE": -4.7, "ωB97M-V": -2.6}, "spread_in_decades": 1.5}]}, {"of": "From the adsorbed complex over the saddle. The molecule can desorb instead, so this doesn't rank gases by how readily they react.", "rates": [{"celsius": 25, "log10_per_second": {"r²SCAN+rVV10": -8.1, "CCSD(T) on a cluster": -11.0, "HSE06-D3(BJ)": -8.5, "rev-vdW-DF2": -7.8, "RPBE": -9.3, "ωB97M-V": -9.2}, "spread_in_decades": 3.2}, {"celsius": 250, "log10_per_second": {"r²SCAN+rVV10": 0.7, "CCSD(T) on a cluster": -0.9, "HSE06-D3(BJ)": 0.5, "rev-vdW-DF2": 0.9, "RPBE": 0.1, "ωB97M-V": 0.1}, "spread_in_decades": 1.8}, {"celsius": 600, "log10_per_second": {"r²SCAN+rVV10": 5.5, "CCSD(T) on a cluster": 4.5, "HSE06-D3(BJ)": 5.3, "rev-vdW-DF2": 5.6, "RPBE": null, "ωB97M-V": 5.1}, "spread_in_decades": 1.1}]}, {"of": "Backwards from the path's end over the saddle. The molecule can desorb instead, so this doesn't rank gases by how readily they react.", "rates": [{"celsius": 25, "log10_per_second": {"r²SCAN+rVV10": -3.0, "CCSD(T) on a cluster": -5.5, "HSE06-D3(BJ)": -4.3, "rev-vdW-DF2": -3.4, "RPBE": null, "ωB97M-V": -4.3}, "spread_in_decades": 2.5}, {"celsius": 250, "log10_per_second": {"r²SCAN+rVV10": 3.4, "CCSD(T) on a cluster": 2.0, "HSE06-D3(BJ)": 2.7, "rev-vdW-DF2": 3.1, "RPBE": null, "ωB97M-V": 2.6}, "spread_in_decades": 1.4}, {"celsius": 600, "log10_per_second": {"r²SCAN+rVV10": 6.8, "CCSD(T) on a cluster": 5.9, "HSE06-D3(BJ)": 6.4, "rev-vdW-DF2": 6.6, "RPBE": null, "ωB97M-V": 6.3}, "spread_in_decades": 0.9}]}]}, "notes": ["A separate search over sites and conformers found no product of this equation alone that lies more than 0.05 eV below this path's."], "states": {"about": "All of these are r²SCAN+rVV10's, unless a key names another method. An atom's number is its place in the cell, and a bonded neighbour is any atom within about 1.3 times the sum of the covalent radii, which at a saddle can be a mere contact. Energies count from the surface before the step, with any arriving gas far away. An imaginary wavenumber is from DFT's curvature along a direction that the optimiser's model gave, so its size is a lower limit. Stiff vibrations are the harmonic ones above 1300 cm⁻¹, of the atoms around the reacting bonds alone. A slab's gap and edges are those of the whole thin slab at its k-points, surface states and underside included, so they aren't the material's own. Where a molecule has no bound empty level, its LUMO is a state of its box. The dipole is the whole cell's, and is positive where its positive end is on top.", "in_order": [{"state": "the surface before the step", "is": "a minimum", "lengths_Å": {"Si81–O85": 1.59}, "bonded_neighbours_Å": {"Si81": "F111 1.56, F114 1.57, F112 1.57, O85 1.59", "O85": "Si81 1.59, Si61 1.62"}, "bader_charges_e": {"Si81": 3.39, "O85": -1.68}, "gap_eV": {"r²SCAN+rVV10": 6.65, "HSE06-D3(BJ)": 7.75}, "band_edges_from_the_vacuum_eV": {"r²SCAN+rVV10": {"highest_filled": -8.25, "lowest_empty": -1.6}, "HSE06-D3(BJ)": {"highest_filled": -9.18, "lowest_empty": -1.42}}, "dipole_e_Å": -0.15, "angles_deg": {"Si81–O85–Si61": 147}}, {"state": "the arriving gas", "is": "a molecule of H₂O", "lengths_Å": {"O116–H117": 0.96}, "stiff_vibrations_per_cm": [1643, 3811, 3912], "bonded_neighbours_Å": {"O116": "H117 0.96, H118 0.96", "H117": "O116 0.96"}, "bader_charges_e": {"O116": -1.14, "H117": 0.57}, "homo_lumo_gap_eV": {"r²SCAN+rVV10": 7.22, "HSE06-D3(BJ)": 7.97}}, {"state": "the adsorbed complex", "is": "a minimum off the path, the lowest that was found with the gas whole, which may lie at another site", "energy_eV": -0.7, "lengths_Å": {"O116–H117": 0.97, "O116–H113": 1.65, "H117–O97": 1.97}, "stiff_vibrations_per_cm": [1643, 3629, 3699], "bonded_neighbours_Å": {"O97": "H101 0.97, Si73 1.63", "H113": "O57 1.00", "O116": "H118 0.97, H117 0.97", "H117": "O116 0.97"}, "bader_charges_e": {"O97": -1.45, "H113": 0.65, "O116": -1.22, "H117": 0.62, "sum over the atoms from the gas": 0.02}, "gap_eV": {"r²SCAN+rVV10": 6.34, "HSE06-D3(BJ)": 7.43}, "dipole_e_Å": 0.03}, {"state": "the path's start", "is": "a minimum", "energy_eV": -0.55, "lengths_Å": {"Si81–O116": 1.96, "O85–H117": 2.44, "O116–H117": 1.0, "Si81–O85": 1.64}}, {"state": "the saddle", "is": "a saddle", "energy_eV": 0.64, "lengths_Å": {"Si81–O116": 1.73, "O85–H117": 1.24, "O116–H117": 1.2, "Si81–O85": 1.91}, "angles_deg": {"H117–O116–Si81": 84, "O85–Si81–O116": 73, "O116–H117–O85": 126, "Si81–O85–H117": 75}, "imaginary_wavenumber_per_cm": 1091, "stiff_vibrations_per_cm": [1921, 3769], "bonded_neighbours_Å": {"Si81": "F114 1.58, F112 1.60, F111 1.60, O116 1.73, O85 1.91", "O85": "H117 1.24, Si61 1.62, Si81 1.91", "O116": "H118 0.97, H117 1.20, Si81 1.73", "H117": "O116 1.20, O85 1.24"}, "bader_charges_e": {"Si81": 3.38, "O85": -1.57, "O116": -1.38, "H117": 0.66}, "gap_eV": {"r²SCAN+rVV10": 6.63, "HSE06-D3(BJ)": 7.72}, "dipole_e_Å": -0.24}, {"state": "the path's end", "is": "a minimum", "energy_eV": -0.33, "lengths_Å": {"Si81–O116": 1.59, "O85–H117": 0.97, "O116–H117": 3.15, "Si81–O85": 3.15}, "stiff_vibrations_per_cm": [3493, 3631], "bonded_neighbours_Å": {"Si81": "F114 1.56, F111 1.57, F112 1.59, O116 1.59", "O85": "H117 0.97, Si61 1.61", "O116": "H118 0.98, Si81 1.59", "H117": "O85 0.97"}, "bader_charges_e": {"Si81": 3.38, "O85": -1.48, "O116": -1.49, "H117": 0.65}, "gap_eV": {"r²SCAN+rVV10": 6.57, "HSE06-D3(BJ)": 7.66}, "dipole_e_Å": -0.27}, {"state": "the surface after the step", "is": "a minimum", "lengths_Å": {"O85–H117": 0.97}, "stiff_vibrations_per_cm": [3691], "bonded_neighbours_Å": {"O85": "H117 0.97, Si61 1.61", "H117": "O85 0.97"}, "bader_charges_e": {"O85": -1.47, "H117": 0.64}, "gap_eV": {"r²SCAN+rVV10": 6.64, "HSE06-D3(BJ)": 7.72}, "band_edges_from_the_vacuum_eV": {"r²SCAN+rVV10": {"highest_filled": -8.14, "lowest_empty": -1.5}, "HSE06-D3(BJ)": {"highest_filled": -9.06, "lowest_empty": -1.34}}, "dipole_e_Å": -0.04}, {"state": "the leaving gas", "is": "a molecule of SiHOF₃", "lengths_Å": {"Si81–O116": 1.6}, "stiff_vibrations_per_cm": [3902], "bonded_neighbours_Å": {"Si81": "F111 1.56, F114 1.57, F112 1.57, O116 1.60", "O116": "H118 0.96, Si81 1.60"}, "bader_charges_e": {"Si81": 3.38, "O116": -1.43}, "homo_lumo_gap_eV": {"r²SCAN+rVV10": 8.54, "HSE06-D3(BJ)": 9.33}}]}, "structures": {"about": "Positions in Å of the reacting groups and the atoms that hold them, with the vacuum along +z. The minima and saddles are r²SCAN+rVV10's. The slab is periodic in its plane, so two bonded atoms may be printed a cell apart.", "the path's start": "Si61 7.47 14.16 11.78; Si81 6.57 13.60 14.59; O85 6.53 13.58 12.95; F111 6.82 14.92 15.45; F112 8.12 13.08 14.74; F114 5.91 12.36 15.33; O116 4.76 14.35 14.40; H117 4.22 13.90 13.69; H118 4.22 14.45 15.19", "the saddle": "Si61 7.39 14.19 11.81; Si81 6.23 13.40 14.80; O85 6.32 13.70 12.92; F111 5.90 13.40 16.37; F112 7.76 13.85 14.92; F114 5.96 11.87 14.52; O116 5.02 14.57 14.42; H117 5.33 14.34 13.28; H118 4.11 14.52 14.74", "the path's end": "Si61 7.36 14.19 11.79; Si81 6.62 14.37 16.02; O85 6.35 13.70 12.95; F111 6.90 14.51 17.56; F112 8.05 14.20 15.36; F114 5.81 13.04 15.83; O116 5.81 15.61 15.45; H117 5.40 13.87 12.86; H118 6.24 16.32 14.93"}, "run_times": ["r²SCAN+rVV10 relaxation, with the learned potential PET-MAD choosing the steps, 19 runs (111 to 118 atoms): 30 to 172 s each on 16 vCPUs (AMD EPYC, Intel Xeon).", "r²SCAN+rVV10 single point, with a search for lower electronic states, 22 runs (111 to 118 atoms): 39 to 186 s each on 16 vCPUs (AMD EPYC, Intel Xeon).", "search for the lowest product with the learned potential PET-MAD and D3(BJ), 3 runs (113 to 118 atoms): 576 to 879 s each on 16 vCPUs (AMD EPYC).", "r²SCAN+rVV10 relaxation of a molecule in the DFT code, with the learned potential PET-MAD choosing the steps, 4 runs (2 to 6 atoms): 11 to 38 s each on 8 vCPUs (AMD EPYC).", "r²SCAN+rVV10 single point of a molecule in the DFT code, with a search for lower electronic states, 4 runs (2 to 6 atoms): 12 to 39 s each on 8 vCPUs (AMD EPYC).", "relaxations with the learned potential PET-MAD and D3(BJ) (115 atoms): 588 s on 8 vCPUs (AMD EPYC).", "search for the step's paths with the learned potential PET-MAD and D3(BJ) (118 atoms): 4,709 s on 16 vCPUs (AMD EPYC).", "starts for a second search with the learned potential PET-MAD and D3(BJ) (118 atoms): 431 s on 8 vCPUs (AMD EPYC).", "searches for saddles and their ends with a learned potential, and not DFT (118 atoms): 55 s on one shared H100.", "single points on a second search's paths with the learned potential PET-MAD and D3(BJ) (118 atoms): 141 s on 4 vCPUs (AMD EPYC).", "r²SCAN+rVV10 search for saddles and their ends in the DFT code, with the learned potential PET-MAD choosing the steps (118 atoms): 1,620 s on 16 vCPUs (AMD EPYC).", "first guesses at the step's saddles with the learned potential PET-MAD and D3(BJ) (118 atoms): 409 s on 16 vCPUs (AMD EPYC).", "relaxations with a learned potential, and not DFT (112 atoms): 26 s on one shared H100.", "checks of the proposed structures with the learned potential PET-MAD and D3(BJ) (118 atoms): 42 s on 8 vCPUs (AMD EPYC).", "rev-vdW-DF2 single point of a molecule in the DFT code, with a search for lower electronic states, 2 runs (3 to 6 atoms): 13 to 20 s each on 8 vCPUs (AMD EPYC).", "RPBE single point of a molecule in the DFT code, with a search for lower electronic states, 2 runs (3 to 6 atoms): 6 to 13 s each on 8 vCPUs (AMD EPYC).", "HSE06-D3(BJ) single point of a molecule in the DFT code, with a search for lower electronic states, 2 runs (3 to 6 atoms): 12 to 23 s each on 8 vCPUs (AMD EPYC).", "ωB97M-V single point of a molecule in the DFT code, with a search for lower electronic states, 2 runs (3 to 6 atoms): 32 to 62 s each on 8 vCPUs (AMD EPYC).", "rev-vdW-DF2 single point, with a search for lower electronic states (115 atoms): 42 s on 16 vCPUs (AMD EPYC).", "RPBE single point, with a search for lower electronic states (115 atoms): 22 s on 16 vCPUs (AMD EPYC).", "HSE06-D3(BJ) single point, with a search for lower electronic states (115 atoms): 15 s on one H200.", "ωB97M-V single point, with a search for lower electronic states (115 atoms): 27 s on one H200.", "rev-vdW-DF2 single points on 4 structures in the DFT code, with a search for lower electronic states (118 atoms): 182 s on 16 vCPUs (AMD EPYC).", "RPBE single points on 4 structures in the DFT code, with a search for lower electronic states (118 atoms): 142 s on 16 vCPUs (AMD EPYC).", "HSE06-D3(BJ) single points on 4 structures in the DFT code, with a search for lower electronic states (118 atoms): 52 s on one H100.", "ωB97M-V single points on 4 structures in the DFT code, with a search for lower electronic states (118 atoms): 104 s on one H200.", "r²SCAN+rVV10 force constants by finite differences in the DFT code, 5 runs (112 to 118 atoms): 232 to 817 s each on 16 vCPUs (AMD EPYC, Intel Xeon).", "r²SCAN+rVV10 force constants by finite differences in the DFT code, 2 runs (3 to 6 atoms): 34 to 153 s each on 8 vCPUs (AMD EPYC).", "single points of a molecule or a capped cluster in HSE06-D3(BJ), ωB97M-V, r²SCAN+rVV10, in a triple-zeta basis, in the DFT code, 7 runs (3 to 12 atoms): 4 to 16 s each on 8 vCPUs (AMD EPYC, Intel Xeon).", "CCSD(T) of a molecule or a capped cluster in a triple-zeta basis, with MP2 in a quadruple-zeta one, in the DFT code, 4 runs (9 to 12 atoms): 19 to 37 s each on 16 vCPUs (AMD EPYC, Intel Xeon).", "CCSD(T) of a molecule or a capped cluster in a triple-zeta basis, with MP2 in a quadruple-zeta one, in the DFT code, 3 runs (3 to 6 atoms): 4 to 22 s each on 8 vCPUs (AMD EPYC)."]}